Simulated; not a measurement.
{"formula": "LiVO(PO4)·2H2O", "space_group": "Cmce", "property": "relaxed structure and formation energy", "method": {"name": "r²SCAN+U (U = 1 eV on V)", "program": "dft", "known_error": "On oxides and halides with a U in our tests, it missed measured formation enthalpies by 0.03 eV per atom and volumes by 1% on average. Its competing phases and elements may have used one too. Put on one zero, their energies agreed within 0.13 meV per atom in nine of ten, but about one magnetic run in fifty ended in another state."}, "notes": ["The hull is built from a list of measured and predicted phases of these elements, in the same method. Most of those were relaxed by a learned potential and then loosely by DFT, which in a few left the potential's cell as it was.", "The energies of the metals with a U, and of O₂, F₂ and Cl₂, each have a shift that is fitted to measured formation enthalpies.", "The formation energy leaves out zero-point energy, which matters with so much hydrogen.", "A label such as H1 counts that element's sites, in the structure's order.", "The formation energy is relative to bcc Li, V's fitted energy, H₂ molecules, black P (measured enthalpies usually start from red P or else from white P, which lies higher) and O₂'s fitted energy.", "Our list of phases has no other structure of this formula, so none was compared.", "In our tests on six oxides and oxyhalides of Ti or V with one d electron, the gap in r²SCAN with a U was 0.1 to 0.7 eV too narrow in three, but about 0.8 too wide in the three whose measured gaps are only 0.1 to 0.2 eV.", "r²SCAN+U can choose the wrong magnetic order, or give one to a crystal that really has none.", "A U can give moments to a compound with one d electron that really has none, as it does the metal SrVO₃, and VO₂, whose ions really pair."], "caution": "Some of these results are doubtful; see the notes after them.", "values": {"formation_energy_eV_per_atom": -1.929, "energy_above_hull_meV_per_atom": 16, "band_gap_eV": 2.21, "gap_is_direct": false, "least_direct_gap_eV": 2.4, "density_g_per_cm3": 2.65, "volume_Å3_per_atom": 9.15, "magnetic_order": "ferromagnetic", "kind_of_order_is_decided_in_this_method": false, "net_moment_μB_per_formula_unit": 1.0, "dimensions_of_bonding": 3, "is_polar": false, "nearest_neighbours_Å": {"H–O": 0.97, "P–O": 1.53, "V–O": 1.58, "Li–O": 2.01}, "neighbours": {"Li": "6 O at 2.01 to 2.40 Å [LiO₆ octahedron, uneven bonds, angles 76 to 111°]", "V": "5 O (1 at 1.58, 2 at 1.99 and 2 at 2.01 Å) [VO₅ square pyramid; 1 more O at 2.57 Å]", "H1": "1 O at 0.97 Å, facing 1 O at 2.13 Å (O–H···O 146°)", "H2": "1 O at 0.98 Å, facing 1 O at 1.81 Å (O–H···O 157°)", "P": "4 O (2 at 1.53 and 2 at 1.55 Å)", "O1": "2 H at 0.98 Å (108° apart) and 2 Li at 2.01 Å (Li–O–Li 86°)", "O2": "1 V at 1.58 Å and 1 Li at 2.40 Å", "O3": "2 H at 0.97 Å (101° apart) and 1 Li at 2.03 Å", "O4": "1 P at 1.53 Å, 1 V at 1.99 Å and 1 Li at 2.15 Å", "O5": "1 P at 1.55 Å and 1 V at 2.01 Å (P–O–V 128°)"}, "shortest_distances_of_other_pairs_Å": {"Li–Li": 2.75, "Li–V": 2.95}, "lowest_mixture_of_other_formulas": [{"formula": "LiVO(PO4)", "space_group": "Pnma", "share_of_atoms": 0.571, "formation_energy_eV_per_atom": -2.584, "structure_is_from": "the Materials Project"}, {"formula": "H2O", "space_group": "Cmc2_1", "share_of_atoms": 0.429, "formation_energy_eV_per_atom": -1.094, "structure_is_from": "the Materials Project"}], "energy_above_that_mixture_meV_per_atom": 16}, "measured": ["Measured at 223 K: a = 8.945 Å, b = 9.041 Å and c = 12.747 Å (Hameed et al., Journal of Materials Chemistry, 2012; COD 7207698). The relaxed volume is 0.6% smaller. In the measured cell, the relaxed fractional coordinates put every atom but H within 0.07 Å of its measured place, and every H within 0.21 Å. A measured place of H is often rough, above all where it was found with X-rays, which hardly see H and put it too near the atom that it is bonded to.", "Measured: volume 9.20 Å³/atom (223 K, diffraction)."], "structure": {"cell": {"a": 8.984, "b": 8.997, "c": 12.684}, "sites": [["Li", "8f", 0, 0.1211, 0.0662], ["V", "8f", 0, 0.1206, 0.7092], ["H", "16g", 0.0835, 0.1472, 0.4632], ["H", "16g", 0.2278, 0.0177, 0.939], ["P", "8e", 0.25, 0.1262, 0.25], ["O", "8d", 0.1638, 0, 0], ["O", "8f", 0, 0.1056, 0.8337], ["O", "8f", 0, 0.1675, 0.5096], ["O", "16g", 0.1485, 0.2202, 0.1794], ["O", "16g", 0.1574, 0.0293, 0.327]], "relaxed_in": "r²SCAN+U (U = 1 eV on V)", "before_relaxation": {"source": "a measured one from the Crystallography Open Database", "space_group": "Cmce", "cell": {"a": 8.945, "b": 9.041, "c": 12.747}, "sites": [["Li", "8f", 0, 0.1224, 0.0656], ["V", "8f", 0, 0.1233, 0.7094], ["H", "16g", 0.064, 0.154, 0.471], ["H", "16g", 0.221, 0.014, 0.95], ["P", "8e", 0.25, 0.1239, 0.25], ["O", "8d", 0.1641, 0, 0], ["O", "8f", 0, 0.1125, 0.8336], ["O", "8f", 0, 0.1676, 0.5101], ["O", "16g", 0.1493, 0.2178, 0.1791], ["O", "16g", 0.1567, 0.0273, 0.3257]]}}, "notes_on_the_results": {"notes": ["DFT reaches this structure both by itself and after a learned potential has taken the relaxation's first steps. No distortion of lower symmetry was looked for, except any that an order of spins or orbitals brings, so the crystal may be unstable against one.", "Another state ties with parallel spins, which are shown by convention.", "Through its 6 O, Li shares edges with 1 Li and 1 V, and corners with 1 V and 2 P. Through its 5 O, V shares an edge with 1 Li, and corners with 1 Li and 4 P. Through its 4 O, P shares corners with 2 Li and 4 V.", "The relaxed crystal is itself among the listed phases, one from the Materials Project, and the Materials Project or the COD lists a sample in its space group.", "The magnetic order is undecided, since the lowest states are too close to rank with confidence.", "The gap depends on the order: in r²SCAN+U and on the same k-points, another state, with opposed spins and no net moment, has a gap that is 0.28 eV wider.", "Occupations of the d shells' natural orbitals, out of 1 for each spin, with U = 1 eV on V: V, majority 0.99, 0.38, 0.28 × 2, 0.23 and minority 0.33, 0.22 × 2, 0.21, 0.08.", "The electrons with a U may settle in several states, and this is the lowest that a search found in this cell.", "The band gap is indirect, from Γ to the zone-boundary point k = (0, 1, 0). Both edges of the gap belong to the majority spin. The least direct gap within one spin lies at a point near k = (0.2, 0.27, 0.08). Here k is in the reciprocal axes of the conventional cell."]}, "run_times": {"relaxation_and_ground_state": ["The learned potential PET-OMat, first guess at the structure, which DFT may not use (56 atoms): 18 s on 4 vCPUs (Intel Xeon).", "r²SCAN+U single point, 23 runs (spin-polarised): from 10 s (56 atoms, 16 k-points, light settings) to 62 s (56 atoms, 72 k-points) on 16 vCPUs (AMD EPYC), summing to 9.0 min.", "r²SCAN+U single point (56 atoms, 18 k-points, light settings): 32 s on 4 vCPUs (AMD EPYC).", "r²SCAN+U search for the lowest filling of the orbitals, 3 runs (56 atoms, 8 k-points, spin-polarised, light settings): 39 to 46 s each on 4 vCPUs (AMD EPYC), summing to 2.1 min.", "r²SCAN+U relaxation, 2 runs (56 atoms, 16 k-points, spin-polarised): 28 s (6 steps) and 31 s (7 steps) on 16 vCPUs (AMD EPYC).", "r²SCAN+U single point with band energies, 2 runs (56 atoms, 72 k-points, spin-polarised): 36 s (bands at 25 k-points) and 49 s (bands at 41 k-points) on 16 vCPUs (AMD EPYC).", "Together these used 3.2 vCPU-hours."]}}